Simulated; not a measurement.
{"formula": "Ca6AsN2I3", "space_group": "C2/m", "property": "band gap", "method": {"name": "HSE06, without phonons or spin–orbit coupling, but for the values that name the coupling", "program": "dft", "known_error": "In our tests on 150 semiconductors to which it gave 1 to 4 eV, HSE06 missed the measured gap by 0.3 eV on average, and was up to about 1 eV too narrow in ionic ones."}, "notes": ["The change that spin–orbit coupling makes to the gap is from HSE06 made self-consistent with it.", "Coordinates of k are in the reciprocal axes of the conventional cell."], "values": {"band_gap_eV": 2.84, "gap_type": "direct", "valence_top_at": "zone-boundary point k = (0, 1, 0)", "conduction_bottom_at": "zone-boundary point k = (0, 1, 0)", "least_direct_gap_eV": 2.84, "band_gap_with_spin_orbit_eV": 2.8, "least_direct_gap_with_spin_orbit_eV": 2.8}, "structure": {"cell": {"a": 6.862, "b": 11.879, "c": 7.686, "beta": 107.3}, "sites": [["Ca", "4i", 0.3128, 0, 0.8279], ["Ca", "8j", 0.2429, 0.1852, 0.1736], ["As", "2a", 0, 0, 0], ["N", "4g", 0, 0.3334, 0], ["I", "2d", 0, 0.5, 0.5], ["I", "4h", 0, 0.1625, 0.5]], "relaxed_in": "r²SCAN+rVV10", "starting_structure": "a calculated one from the Alexandria database"}, "ground_state": {"method": "r²SCAN+rVV10", "program": "dft", "energy_above_hull_meV_per_atom": 34, "band_gap_eV": 2.32, "band_gap_with_spin_orbit_eV": 2.29, "magnetic_order": "none"}, "notes_on_the_results": {"notes": ["The conduction bands are as low at the zone-boundary point k = (0.5, 0.5, −0.5), to within 0.01 eV."]}, "run_times": {"this_property": ["HSE06 single point with band energies, 2 runs (12 atoms): 14 s (18 k-points, bands at 2 k-points) and 31 s (36 k-points, bands at 4 k-points) on 16 vCPUs (Intel Xeon).", "HSE06+SOC single point with band energies (12 atoms, 18 k-points, bands at 2 k-points): 2.1 min on 16 vCPUs (Intel Xeon).", "Together these used 46 vCPU-minutes."]}}